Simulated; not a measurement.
{"material": "TiAl(101) on SnO₂(101) (rutile structure)", "family": "metal films on ceramics with which they would react", "design": {"metal": "TiAl(101)", "substrate": "SnO2(101)"}, "interface": "TiAl(101) on SnO₂(101) (rutile structure)", "metal_structure": "L1₀", "model": "A clean film on a clean face, at 0 K. It is strained to a common cell with at least six of its atoms to a layer, and never to a smaller one or a multiple of that, even where the two lattices match, so it usually meets the face at many different sites. The work of adhesion is the work to part them, or twice the metal's surface energy if that is less. The contact angle follows from it by the Young–Dupré equation.", "method": "r²SCAN+rVV10 with PAW at 450 eV, in the DFT code. The learned potential PET-MAD searched for the face's reconstruction and the film's placing, and DFT relaxed the lowest that it found, with the ceramic's lower half held and the film's outer layers rigid. There is no dipole correction. Each material's crystal and surface energy, and an insulator's band edges, were calculated once beforehand, and aren't among this design's timed runs.", "check_against_measurements": {"summary": "This method failed its check. On 45 pairs that would react, changes in the work of adhesion were 1.3 J/m² from those of liquid drops, mostly read at second hand, where 0.45 was allowed and predicting none gives 0.94. Under half of the large changes had the right sign. The drops' works were divided by 0.78, for temperature. A real drop lies on the products of its reaction, while this film lies on the unreacted crystal. The angle was not scored, and the height and any barrier are unchecked.", "properties": {}}, "warnings": ["A barrier below about 1 eV may be no barrier at all, since r²SCAN's Fermi level stops near its own conduction edge, which lies up to 0.8 eV below HSE06's.", "The film is perfectly ordered, and none of its elements is let gather at a face. Its contact angle is only formal."], "caution": "Some of these results are doubtful; see the notes after them.", "work_of_adhesion_J_per_m2": 4.09, "work_to_part_J_per_m2": 4.77, "work_to_part_before_sides_relax_J_per_m2": 11.61, "work_to_part_by_PET_MAD_J_per_m2": 4.34, "given_back_as_sides_relax_J_per_m2": {"film": 0.25, "ceramic": 6.59}, "contact_angle_degrees": 0, "metal_surface_energy_J_per_m2": 2.05, "ceramic_surface_energy_mean_of_both_faces_J_per_m2": 1.94, "first_layer_above_highest_ceramic_atom_angstrom": 0.79, "first_layer_to_nearest_ceramic_atom": {"Al–O": {"least_angstrom": 1.79, "mean_angstrom": 2.17, "film_atoms": 4, "film_atoms_near_the_least": 3, "near_means_within_angstrom": 0.35}, "Al–Sn": {"least_angstrom": 3.72, "mean_angstrom": 3.88, "film_atoms": 4, "film_atoms_near_the_least": 4, "near_means_within_angstrom": 0.35}, "Ti–O": {"least_angstrom": 1.88, "mean_angstrom": 1.91, "film_atoms": 4, "film_atoms_near_the_least": 4, "near_means_within_angstrom": 0.35}, "Ti–Sn": {"least_angstrom": 3.33, "mean_angstrom": 3.71, "film_atoms": 4, "film_atoms_near_the_least": 2, "near_means_within_angstrom": 0.35}}, "in_the_top_angstrom_of_a_cell_of_the_bare_face": "2 O and 2 Sn", "area_angstrom2": 54.3, "film_principal_strains": [0.0095, -0.0282], "angle_as_laid_between_film_shortest_in_plane_bond_and_face_shortest_repeat_degrees": 31.1, "k_mesh": [5, 3, 1], "electron_barrier_with_HSE06_edges_eV": 0.04, "ceramic_HSE06_gap_on_its_mesh_eV": 2.92, "barrier_range_over_the_middle_atoms_eV": 0.24, "barrier_definition": "The bulk's HSE06 conduction edge, lined up on the electrostatic potential at the slab's middle atoms, less the slab's r²SCAN+rVV10 Fermi level. The range is the span of those atoms' line-ups. That span is between single sites of a thin, relaxed slab, and isn't the mean's error. In 173 test designs the innermost atoms alone moved the mean by at most about 0.25 eV.", "bulk_HSE06_and_r2SCAN_edges_seconds_on_16_CPUs": 33, "crystals": ["TiAl is indexed in P4/mmm, with a = 2.806 Å, c = 4.057 Å, as DFT relaxed it. It started from the Materials Project's entry mp-1953, which PET-MAD relaxed first."], "structure_relaxed_by_PET_MAD": {"cell_angstrom": [[-5.723, 0.0, 0.0], [0.0, -9.492, 0.0], [0.0, 0.0, 30.28]], "elements": ["O", "O", "O", "O", "Sn", "Sn", "Sn", "Sn", "O", "O", "O", "O", "O", "O", "O", "O", "Sn", "Sn", "Sn", "Sn", "O", "O", "O", "O", "O", "O", "O", "O", "Sn", "Sn", "Sn", "Sn", "O", "O", "O", "O", "O", "O", "O", "O", "Sn", "Sn", "Sn", "Sn", "O", "O", "O", "O", "Ti", "Ti", "Ti", "Ti", "Al", "Al", "Al", "Al", "Ti", "Ti", "Ti", "Ti", "Al", "Al", "Al", "Al", "Ti", "Ti", "Ti", "Ti", "Al", "Al", "Al", "Al", "Ti", "Ti", "Ti", "Ti", "Al", "Al", "Al", "Al"], "positions_angstrom": [[-4.739, -1.494, 5.5], [-4.739, -6.24, 5.5], [-1.878, -0.881, 5.5], [-1.878, -5.627, 5.5], [-0.64, -2.191, 6.372], [-0.64, -6.936, 6.372], [-3.501, -4.93, 6.372], [-3.501, -0.184, 6.372], [-2.35, -3.282, 7.063], [-2.35, -8.028, 7.063], [-5.211, -3.838, 7.063], [-5.211, -8.584, 7.063], [-0.832, -1.454, 8.25], [-0.832, -6.2, 8.25], [-3.694, -0.92, 8.251], [-3.694, -5.666, 8.251], [-2.504, -2.419, 8.975], [-2.504, -7.165, 8.975], [-5.366, -4.701, 8.975], [-5.366, -9.447, 8.975], [-1.295, -3.824, 9.797], [-1.295, -8.57, 9.797], [-4.156, -3.295, 9.797], [-4.156, -8.041, 9.797], [-5.466, -0.879, 10.854], [-5.471, -5.636, 10.852], [-2.605, -1.486, 10.851], [-2.603, -6.228, 10.855], [-4.291, -2.359, 11.637], [-4.291, -7.106, 11.632], [-1.429, -4.762, 11.652], [-1.431, -0.006, 11.643], [-0.213, -3.308, 12.438], [-0.215, -8.034, 12.465], [-3.068, -3.814, 12.465], [-3.081, -8.559, 12.438], [-4.421, -1.528, 13.544], [-4.392, -6.246, 13.537], [-1.559, -0.833, 13.552], [-1.546, -5.59, 13.606], [-0.459, -2.407, 14.305], [-0.372, -7.141, 14.336], [-3.312, -4.687, 14.334], [-3.32, -9.45, 14.305], [-3.153, -1.854, 16.86], [-2.183, -7.394, 16.784], [-7.442, -4.253, 16.932], [-6.304, -9.9, 16.695], [-9.13, -3.599, 17.718], [-10.498, -1.122, 17.59], [-7.729, -5.874, 17.857], [-12.041, -8.194, 17.57], [-7.572, -1.093, 17.853], [-9.195, -8.202, 17.856], [-11.806, -3.488, 17.852], [-10.561, -5.904, 17.903], [-11.995, -1.905, 20.12], [-7.714, -9.012, 20.114], [-10.551, -4.273, 20.182], [-9.116, -6.621, 20.225], [-9.152, -1.889, 20.139], [-10.592, -9.013, 20.081], [-7.693, -4.242, 20.181], [-11.983, -6.657, 20.112], [-7.702, -2.646, 22.472], [-9.132, -9.764, 22.472], [-11.994, -5.018, 22.472], [-10.563, -7.392, 22.472], [-10.563, -2.646, 22.472], [-11.993, -9.764, 22.472], [-9.132, -5.018, 22.472], [-7.702, -7.391, 22.472], [-9.09, -3.414, 24.78], [-10.521, -1.04, 24.78], [-7.66, -5.786, 24.78], [-11.952, -8.159, 24.78], [-7.66, -1.04, 24.78], [-9.09, -8.159, 24.78], [-11.952, -3.413, 24.78], [-10.521, -5.786, 24.78]]}, "structure_relaxed_by_DFT": {"cell_angstrom": [[-5.723, 0.0, 0.0], [0.0, -9.492, 0.0], [0.0, 0.0, 30.28]], "elements": ["O", "O", "O", "O", "Sn", "Sn", "Sn", "Sn", "O", "O", "O", "O", "O", "O", "O", "O", "Sn", "Sn", "Sn", "Sn", "O", "O", "O", "O", "O", "O", "O", "O", "Sn", "Sn", "Sn", "Sn", "O", "O", "O", "O", "O", "O", "O", "O", "Sn", "Sn", "Sn", "Sn", "O", "O", "O", "O", "Ti", "Ti", "Ti", "Ti", "Al", "Al", "Al", "Al", "Ti", "Ti", "Ti", "Ti", "Al", "Al", "Al", "Al", "Ti", "Ti", "Ti", "Ti", "Al", "Al", "Al", "Al", "Ti", "Ti", "Ti", "Ti", "Al", "Al", "Al", "Al"], "positions_angstrom": [[-4.739, -1.494, 5.5], [-4.739, -6.24, 5.5], [-1.878, -0.881, 5.5], [-1.878, -5.627, 5.5], [-0.64, -2.191, 6.372], [-0.64, -6.936, 6.372], [-3.501, -4.93, 6.372], [-3.501, -0.184, 6.372], [-2.35, -3.282, 7.063], [-2.35, -8.028, 7.063], [-5.211, -3.838, 7.063], [-5.211, -8.584, 7.063], [-0.832, -1.454, 8.25], [-0.832, -6.2, 8.25], [-3.694, -0.92, 8.251], [-3.694, -5.666, 8.251], [-2.504, -2.419, 8.975], [-2.504, -7.165, 8.975], [-5.366, -4.701, 8.975], [-5.366, -9.447, 8.975], [-1.295, -3.824, 9.797], [-1.295, -8.57, 9.797], [-4.156, -3.295, 9.797], [-4.156, -8.041, 9.797], [-5.463, -0.895, 10.839], [-5.465, -5.652, 10.832], [-2.604, -1.476, 10.834], [-2.598, -6.228, 10.84], [-4.277, -2.364, 11.638], [-4.276, -7.114, 11.633], [-1.411, -4.772, 11.647], [-1.417, -0.014, 11.643], [-0.194, -3.32, 12.428], [-0.204, -8.046, 12.446], [-3.05, -3.817, 12.43], [-3.073, -8.576, 12.428], [-4.419, -1.532, 13.533], [-4.385, -6.249, 13.506], [-1.553, -0.869, 13.533], [-1.538, -5.611, 13.574], [-0.442, -2.431, 14.307], [-0.36, -7.14, 14.32], [-3.304, -4.689, 14.309], [-3.301, -9.476, 14.302], [-3.225, -1.822, 16.936], [-2.229, -7.371, 16.772], [-7.519, -4.224, 17.012], [-6.325, -9.921, 16.686], [-9.186, -3.546, 17.788], [-10.578, -1.118, 17.717], [-7.776, -5.879, 17.897], [-12.077, -8.199, 17.462], [-7.615, -1.073, 17.87], [-9.23, -8.16, 17.872], [-11.856, -3.492, 17.875], [-10.581, -5.888, 17.916], [-12.035, -1.894, 20.127], [-7.729, -8.981, 20.076], [-10.58, -4.252, 20.191], [-9.122, -6.596, 20.233], [-9.144, -1.858, 20.186], [-10.587, -8.982, 20.098], [-7.701, -4.222, 20.212], [-11.978, -6.634, 20.115], [-7.708, -2.612, 22.476], [-9.139, -9.731, 22.476], [-12.0, -4.985, 22.476], [-10.569, -7.358, 22.476], [-10.569, -2.612, 22.476], [-12.0, -9.731, 22.476], [-9.139, -4.985, 22.476], [-7.708, -7.358, 22.476], [-9.097, -3.38, 24.784], [-10.528, -1.007, 24.784], [-7.666, -5.753, 24.784], [-11.958, -8.126, 24.784], [-7.666, -1.007, 24.784], [-9.097, -8.126, 24.784], [-11.958, -3.38, 24.784], [-10.528, -5.753, 24.784]]}, "work_of_adhesion_is_capped": "The calculated work to part is larger than the metal's own work of cohesion, so the work of adhesion is the latter. The work to part is the interface's, and a margin of under about 0.1 J/m² doesn't settle which would break first.", "notes_on_the_results": {"warnings": ["This interface has reacted: the film has pulled 4 O out of place, breaking each one's shortest bond to the ceramic. So these works are not those of an intact interface.", "The ceramic's top, from which the height is taken, is at its highest O, and 1.89 Å above the bare face's. Of the atoms in its outer 1 Å, 4 of 4 O have risen by 1.57 to 1.89 Å. The rest have kept their heights within 0.1 Å.", "Relaxed from where they part, the two sides would give 5.16 J/m². The work to part is less, since a side lies lower when it's relaxed as it was first made.", "The ceramic itself would cleave for less than the work of adhesion, at 3.87 J/m².", "In every placing that PET-MAD tried, some atom left its layer, so this interface is not abrupt.", "By PET-MAD's energies of known phases, these two would react, by 1.06 eV an atom. This is their contact before any new phase has grown."]}, "run_times": ["search of a film's placings with PET-MAD (80 atoms): 149 s on 16 vCPUs (AMD EPYC).", "r²SCAN+rVV10 relaxation of a slab, 7 runs (32 to 80 atoms): 66 to 609 s each on 16 vCPUs (AMD EPYC, Intel Xeon).", "r²SCAN+rVV10 levels of a slab (80 atoms): 63 s on 16 vCPUs (AMD EPYC)."]}